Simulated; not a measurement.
{"step": "Ir(CH2CHCCH2)* → Ir* + CH2CHCCH2*", "face": "Ir(111)", "about": "Part of a network of reactions for the thermal atomic layer deposition of Ir on itself. The slab was cut from the crystal at rev-vdW-DF2's lattice (a = 3.859 Å), and is 11.1 Å thick, with its lowest 67% of atoms held. In rev-vdW-DF2's tests of this slab with Cl, CO and an adatom, a finer k-mesh than the energies' moved an energy of adsorption by up to 0.02 eV (1.0%), a wider cell (where the site was the same) by 0.05 eV (2.3%), and more held layers by 0.06 eV (2.9%), where the percentages are of those energies' mean size.", "method": "Plane-wave PAW DFT in our DFT code. rev-vdW-DF2 made the structures and vibrations, from starts that learned potentials proposed, and r²SCAN+rVV10, optB88-vdW and RPBE are single points on those structures. optB88-vdW is close kin to rev-vdW-DF2, so their agreement shows little, and RPBE has no dispersion, so it binds large fragments too weakly. A star marks what is adsorbed. Each fragment is alone in its cell on a clean face, where a film that grows is crowded and rough. Energies are electronic, with no zero-point energy unless they say so. The slab is Ir96, with its lowest 64 atoms held, in a cell of 1.03 nm² by 27.5 Å, with a dipole correction. Its k-mesh is 2×2 shifted for structures and 3×3 shifted for energies, which are extrapolated from a Gaussian smearing of 0.2 eV. Each energy had a search for lower electronic states. rev-vdW-DF2's also tested for a magnet, and the other methods have spin only where it found one. Wavenumbers are with the slab held still, so by the reduced mass the stretch of a bond to one of its atoms is too low, by up to about half where that atom is much the lighter. Reactants and products are each at their lowest found, and apart, from runs that aren't among those timed here. Atoms count as bonded within 1.22 times the sum of their covalent radii plus 0.1 Å, and hollows of different stacking aren't told apart.", "search": "The learned potential PET-MAD began 32 scans, and refined the lowest, which it also tried at 24 other places. Another learned potential climbed from 32 copies of the lowest tops. DFT tried 4 of the lowest paths, and a lower one may exist. Moves between sites and conformers are taken to be faster than the step. One calculator jumped between all these structures, which is the likely cause of any warning on its trajectory's energy.", "known_errors": ["Against 15 barriers of small molecules on Ru, Rh, Ir and NiAl, derived from measurements (three are those of functionals that match molecular beams, one of them RPBE), the mean absolute error was 0.41 eV (46% of the mean size) in rev-vdW-DF2, 0.50 (55%) in r²SCAN+rVV10, 0.35 (39%) in optB88-vdW and 0.16 (18%) in RPBE. On average rev-vdW-DF2 put the 7 from the gas 0.56 eV (77%) too low, the 5 splittings on the surface 0.29 eV (31%) too low and the 3 recombinations 0.28 eV (22%) too high. In rev-vdW-DF2, 29 differences between them of over 0.2 eV (0.87 on average) were 58% off, and 86% had the right sign. So rev-vdW-DF2 missed our pass mark (0.2 eV and 25%, with differences under 50% off and 85% right in sign). RPBE met it. Trends between faces are barely tested. No measured case had a halogen, a precursor or a large ligand, or was on Mo or a silicide.", "In all 26 whole reactions that were checked against tabulated enthalpies (of metal halides, carbonyls and RuO₄), all four methods put the way from the gaseous precursor to the film too far uphill, by a mean 1.6 to 1.9 eV a molecule (47% to 57% of the mean size). Their spread doesn't show this error, and how it's shared among the steps is unknown.", "A random 162 steps were searched again on PET-MAD alone, about three times as hard and from another seed. In rev-vdW-DF2 its top was over 0.1 eV lower (about 14% of a typical barrier) in 24, and that much higher in 11. Only 10 of the lower ones were converged saddles that lead to the products, and those were at most 0.5 eV lower.", "As a test of the program alone, VASP made r²SCAN+rVV10 single points on the same structures for 1099 steps of smaller fragments without spin. Its barriers differed from our DFT code's by a mean 0.004 eV (0.6% of their mean size), and by at most 0.03."], "outcome": "The top is a saddle that was converged on DFT's forces, with a negative curvature along its mode. DFT relaxations from its two sides gave the structures before and after it. Those could stop at 0.05 eV/Å, so either may be a shelf and no true minimum.", "top_above_the_reactants_eV": {"rev-vdW-DF2": 0.49, "r²SCAN+rVV10": 0.51, "optB88-vdW": 0.54, "RPBE": 0.78, "range": "0.29 eV, 50% of their mean size (0.05 eV without RPBE)"}, "reaction_energy_eV": {"rev-vdW-DF2": -0.07, "r²SCAN+rVV10": -0.09, "optB88-vdW": -0.03, "RPBE": 0.15, "range": "0.24 eV, of values near zero (0.06 eV without RPBE)", "signs": "differ, but only by RPBE's"}, "rates": {"about": "By transition-state theory, at kT/h over the highest in free energy of the top and the two sides, with no tunnelling, diffusion or count of equivalent paths. Where two fragments meet, a constant is per site, and is to be multiplied by both coverages. The adsorbate's atoms vibrate harmonically on a rigid slab, with imaginary modes and those under 50 cm⁻¹ raised to that, which understates the entropy of what is loosely bound.", "°C": [200, 300, 400], "forward": {"rev-vdW-DF2_zero_point_change_to_the_top_eV": -0.02, "rev-vdW-DF2_prefactor_over_the_top_at_300_°C_per_s": "2.5e+12", "log10_rate_constant_per_s": {"rev-vdW-DF2": [7.4, 8.3, 8.9], "r²SCAN+rVV10": [7.1, 8.0, 8.7], "optB88-vdW": [6.9, 7.8, 8.5], "RPBE": [4.3, 5.8, 6.7], "range": [3.1, 2.5, 2.2], "range_without_RPBE": [0.5, 0.5, 0.4]}}, "backward": {"rev-vdW-DF2_zero_point_change_to_the_top_eV": -0.03, "rev-vdW-DF2_prefactor_over_the_top_at_300_°C_per_s": "5.0e+12", "log10_rate_constant_per_s": {"rev-vdW-DF2": [7.1, 8.1, 8.8], "r²SCAN+rVV10": [6.5, 7.6, 8.4], "optB88-vdW": [7.0, 8.0, 8.7], "RPBE": [6.4, 7.5, 8.3], "range": [0.7, 0.6, 0.5], "range_without_RPBE": [0.6, 0.5, 0.4]}}}, "in_rev-vdW-DF2": {"apart": {"Ir(CH2CHCCH2)*": "Ir to 3 Ir; C to 1 Ir (×2)", "Ir*": "Ir to 3 Ir", "CH2CHCCH2*": "C to 1 Ir (×3); C to 2 Ir"}, "along_the_path": {"before": {"eV_against_the_top_on_the_structures_mesh": -0.2, "parting_Ir1–C5_Å": 2.05, "bonded": "Ir to 3 Ir; C to 1 Ir (×4)"}, "top": {"eV_against_the_top_on_the_structures_mesh": 0.0, "parting_Ir1–C5_Å": 2.56, "bonded": "Ir to 3 Ir; C to 1 Ir (×3); C to 2 Ir"}, "after": {"eV_against_the_top_on_the_structures_mesh": -0.08, "parting_Ir1–C5_Å": 3.06, "bonded": "Ir to 3 Ir; C to 1 Ir (×3); C to 2 Ir"}}, "at_the_top": {"bonds_to_the_slab_Å": {"Ir1–Ir(s)": [2.48, 2.49, 2.56], "C2–Ir(s)": [2.12], "C5–Ir(s)": [2.06, 2.43], "C6–Ir(s)": [2.24], "C8–Ir(s)": [2.12]}, "own_bonds_Å": {"C2–C5": 1.47, "C5–C6": 1.44, "C6–C8": 1.49}, "bader_charge_e": -0.35, "bader_charges_e": {"Ir1": -0.02, "C2": -0.12, "C5": -0.21, "C6": -0.07, "C8": -0.1}, "work_function_eV": {"clean": 5.75, "with_it": 4.71}, "d_band_centre_of_the_bonded_atoms_when_clean_eV": -2.13, "largest_move_of_a_slab_atom_Å": 0.13, "wavenumbers_cm-1": "129i 85 96 161 166 219 261 384 452 481 530 541 696 716 821 904 962 1015 1034 1057 1117 1176 1333 1383 1395 2864 2943 2975 2984 3023", "structure_Å": "Ir1 0.00 0.00 1.96; C2 -2.72 1.06 2.11; H3 -3.62 1.26 2.72; H4 -1.84 1.60 2.51; C5 -2.53 -0.36 1.77; C6 -3.48 -1.37 2.17; H7 -4.24 -1.08 2.90; C8 -3.06 -2.80 2.14; H9 -3.80 -3.47 2.61; H10 -2.07 -2.97 2.59; Ir(s) 1.31 -0.90 0.07; Ir(s) -0.11 1.60 0.06; Ir(s) -1.48 -0.88 0.07; Ir(s) -2.89 1.58 0.06; Ir(s) -4.25 -0.88 0.12; Ir(s) -2.87 -3.25 0.07"}}, "run_times": ["a search for a fragment's poses with the learned potential PET-MAD (106 atoms): 748 s on 16 vCPUs (AMD EPYC).", "a search for a step's saddles with the learned potential PET-MAD (106 atoms): 1,377 s on 16 vCPUs (AMD EPYC).", "rev-vdW-DF2 search for a saddle and its ends in our DFT code, with the learned potential PET-MAD choosing the steps, 2 runs (106 atoms): 775 to 1,520 s each on 16 vCPUs (Intel Xeon).", "rev-vdW-DF2 relaxation of a slab in our DFT code (96 atoms): 58 s on 16 vCPUs (AMD EPYC).", "rev-vdW-DF2 single point on a slab in our DFT code, with a search for lower electronic states, 3 runs (96 to 106 atoms): 30 to 1,280 s each on 16 vCPUs (AMD EPYC, Intel Xeon).", "r²SCAN+rVV10 single point on a slab in our DFT code, with a search for lower electronic states, 2 runs (96 to 106 atoms): 206 to 326 s each on 16 vCPUs (AMD EPYC).", "optB88-vdW single point on a slab in our DFT code, with a search for lower electronic states, 2 runs (96 to 106 atoms): 52 to 226 s each on 16 vCPUs (AMD EPYC, Intel Xeon).", "RPBE single point on a slab in our DFT code, with a search for lower electronic states, 2 runs (96 to 106 atoms): 39 to 65 s each on 16 vCPUs (AMD EPYC).", "searches for saddles and their ends with a learned potential, and not DFT (106 atoms): 20 s on one shared H100.", "rev-vdW-DF2 force constants of an adsorbate by finite differences in our DFT code, 2 runs (106 atoms): 873 to 1,238 s each on 16 vCPUs (Intel Xeon)."]}